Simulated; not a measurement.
{"formula": "EuInI3", "space_group": "Cmcm", "property": "relaxed structure and formation energy", "method": {"name": "r²SCAN+rVV10", "program": "our DFT code"}, "notes": ["A learned potential took the relaxation's first steps, and DFT finished it. No distortion of lower symmetry was looked for, except any that an order of spins or orbitals brings, so the crystal may be unstable against one.", "The values with spin–orbit coupling rest on a further run, with no atom moved and the spins started along c. All the others leave it out. In our tests on six compounds, our DFT code and VASP differed by 0.01 eV per atom on average in the coupling's effect on the formation energy.", "The hull is built from a list of measured and predicted phases of these elements, in the same method. Most of those were relaxed by a learned potential and then loosely by DFT, which in a few left the potential's cell as it was.", "A label such as I1 counts that element's sites, in the structure's order.", "Our list of phases has no other structure of this formula, so none was compared.", "r²SCAN can make the volume of a compound of divalent Eu 5% too small.", "With spin–orbit coupling a gap in r²SCAN+rVV10 is usually too narrow, so it needn't be nearer the real one than the gap without.", "r²SCAN+rVV10 can choose the wrong magnetic order, or give one to a crystal that really has none."], "caution": "Some of these results are doubtful; see the notes after them.", "values": {"formation_energy_eV_per_atom": -1.302, "energy_above_hull_meV_per_atom": 20, "cohesive_energy_eV_per_atom": 3.18, "band_gap_eV": 0.89, "gap_is_direct": true, "least_direct_gap_eV": 0.89, "density_g_per_cm3": 5.25, "volume_Å3_per_atom": 40.92, "magnetic_order": "ferromagnetic", "kind_of_order_is_decided_in_this_method": false, "net_moment_μB_per_formula_unit": 7.0, "formation_energy_with_spin_orbit_eV_per_atom": -1.281, "band_gap_with_spin_orbit_eV": 0.59, "dimensions_of_bonding": 3, "is_polar": false, "nearest_neighbours_Å": {"Eu–I": 3.2, "In–I": 3.39}, "neighbours": {"Eu": "6 I (2 at 3.20 and 4 at 3.23 Å) [EuI₆ octahedron, angles 87 to 93°]", "In": "8 I (2 at 3.39, 4 at 3.62 and 2 at 3.97 Å)", "I1": "2 Eu at 3.20 Å and 2 In at 3.39 Å", "I2": "2 Eu at 3.23 Å (92° apart) and 3 In (2 at 3.62 and 1 at 3.97 Å)"}, "lowest_mixture_of_other_formulas": [{"formula": "EuI2", "space_group": "Pnma", "share_of_atoms": 0.6, "formation_energy_eV_per_atom": -1.856, "structure_is_from": "the Materials Project"}, {"formula": "InI", "space_group": "Cmcm", "share_of_atoms": 0.4, "formation_energy_eV_per_atom": -0.522, "structure_is_from": "the Materials Project"}], "energy_above_that_mixture_meV_per_atom": 20}, "structure": {"cell": {"a": 4.648, "b": 14.97, "c": 11.763}, "sites": [["Eu", "4a", 0, 0, 0], ["In", "4c", 0, 0.2514, 0.25], ["I", "4c", 0, 0.9163, 0.25], ["I", "8f", 0, 0.3576, 0.5591]], "relaxed_in": "r²SCAN+rVV10", "before_relaxation": {"source": "a calculated one, made by putting other elements into a structure from the Materials Project or the Crystallography Open Database and relaxing it with the learned potential PET-OMat", "space_group": "Cmcm", "cell": {"a": 4.69, "b": 15.514, "c": 11.969}, "sites": [["Eu", "4a", 0, 0, 0], ["In", "4c", 0, 0.2543, 0.25], ["I", "4c", 0, 0.9152, 0.25], ["I", "8f", 0, 0.3612, 0.5604]]}}, "notes_on_the_results": {"notes": ["Through its 6 I, Eu shares edges with 2 Eu and 6 In, and corners with 2 Eu (Eu–I–Eu 134°) and 4 In. Through its 8 I, In shares faces with 2 In, edges with 6 Eu and 4 In, and corners with 4 Eu.", "The formation energy is relative to distorted bcc Eu (antiferromagnetic in r²SCAN+rVV10), fcc In and solid I₂.", "The magnetic order is undecided, since the lowest states are too close to rank with confidence.", "The gap depends on the order: in r²SCAN+rVV10 and on the same k-points, another state, with opposed spins and no net moment, has a gap that is 0.10 eV wider.", "The band gap is direct, at the zone-boundary point k = (0, 1, 0). Both edges of the gap belong to the majority spin. The valence bands are as high at Γ, to within 0.01 eV. r²SCAN puts europium's filled 4f states too high, so the real gap may be much wider than r²SCAN's. Here k is in the reciprocal axes of the conventional cell."], "on_the_method": {"known_error": "On compounds with a large volume per atom in our tests, it missed measured formation enthalpies by 0.06 eV per atom and volumes by 1.7% on average. Its competing phases and elements may have used any of our builds. Put on one zero, their energies agreed within 0.13 meV per atom in nine of ten, but about one magnetic run in fifty ended in another state."}}, "run_times": {"relaxation_and_ground_state": ["Our DFT code, r²SCAN+rVV10 single point, 9 runs (spin-polarised): from 24 s (10 atoms, 30 k-points, light settings) to 58 s (10 atoms, 64 k-points, light settings) on 4 vCPUs (Intel Xeon), summing to 5.5 min.", "Our DFT code, r²SCAN+rVV10 single point, 6 runs (spin-polarised, light settings): from 13 s (20 atoms, 12 k-points) to 91 s (40 atoms, 16 k-points) on 16 vCPUs (Intel Xeon), summing to 3.0 min.", "Our DFT code, r²SCAN+rVV10 relaxation, 4 runs (spin-polarised): from 38 s (10 atoms, 96 k-points, 2 steps) to 58 s (20 atoms, 48 k-points, 2 steps) on 16 vCPUs (Intel Xeon), summing to 3.0 min.", "Our DFT code, r²SCAN+rVV10 single point with band energies, 3 runs (10 atoms, spin-polarised): from 20 s (96 k-points, bands at 9 k-points) to 66 s (96 k-points, bands at 82 k-points) on 16 vCPUs (Intel Xeon), summing to 1.9 min.", "Our DFT code, r²SCAN+rVV10+SOC single point with band energies, 2 runs (10 atoms, 48 k-points): 62 s (bands at 10 k-points) and 68 s (with a search for the band edges over many further k-points) on 16 vCPUs (Intel Xeon).", "Together these used 3.0 vCPU-hours."]}}